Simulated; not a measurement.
{"material": "Zr₂Si on CdZnTe₂(110)", "family": "metallic compounds on III–V and II–VI semiconductors", "design": {"semiconductor": "CdZnTe2", "face": "(110)", "contact": "Zr2Si"}, "name": "Zr₂Si on CdZnTe₂(110)", "semiconductor": "CdZnTe2", "semiconductor_face": "(110)", "contact": "Zr2Si", "contact_structure": "relaxed from COD 2310931", "contact_space_group": "I4/mcm", "spin": "none, so any magnetic order is left out", "terminating_element": null, "segregated_element": null, "method": "Periodic cells of alternating semiconductor and contact, each with two interfaces and its own orientation of the contact, which takes the strain. The learned potential PET-MAD chose each cell's endings and arrangement. Our DFT code then relaxed all but the semiconductor's middle in r²SCAN (PAW, 480 eV). A barrier joins r²SCAN's Fermi level to the bulk's HSE06 band edges through the electrostatic potential in that middle, with spin–orbit coupling in the valence edge. It and the interface energy are means of the cell's two interfaces. The interface energy is against the bulk semiconductor and the strained contact, whose strain energy is the learned potential's, at the chemical potentials given, which are in the middle of any range that is left free, and against the pure element for any added atoms. That with no reservoir has each cell at the potentials that favour it least, of those that the two crystals allow with the difference between the two mixed elements held as given. A relaxation has settled once its forces are under 0.12 eV/Å and the next step promises under 0.03 eV, or once they are under 0.35 eV/Å and two steps have gained under 0.03 eV.", "check_against_measurements": {"summary": "This method failed its comparison with measurements on such contacts. Against 47 published barriers of cleanly laid contacts on III–V crystals, nearly all pure metals and two on an antimony-covered face, it was 0.30 eV off (root mean square), and 0.19 eV too low on average. The difference between two contacts on one crystal was 0.22 eV off, which is worse than the 0.17 eV of predicting none, though the difference between two semiconductors under one metal did beat that. These compounds, the ordered alloys and interface energies are unchecked. So these values are this method's, and aren't known to be a real contact's.", "properties": {}}, "notes": ["every interface is clean and at 0 K; the search lets the outer 3 to 4 Å of each crystal mix, which for a reactive metal can take up most or all of the contact, as that may be only 11 Å thick", "the search is short and can miss the lowest arrangement, and the barriers have no image lowering or band bending", "the k-mesh is shifted to leave out the zone's centre, so states at a band's very edge aren't sampled; a negative barrier means that the Fermi level lies in the band, and its size is rough", "VASP supplied the band edges' small steps from the k-mesh to the true extrema, and the spin–orbit shift", "the two mixed elements' chemical potentials differ as the energies of formation of CdTe and ZnTe do, or as nearly as the contact allows", "CdZnTe₂ is an ordered crystal, which stands for the alloy with equal parts", "a parent compound's calculated gap is 0.2 to 0.4 eV too narrow, so this crystal's is probably narrower than the real alloy's", "the comparison with measurements above has no II–VI crystal; in a separate one, electron barriers on ZnS, ZnTe and CdTe were nearly 0.4 eV too low"], "caution": "Some of these results are doubtful; see the notes after them.", "electron_barrier_eV": 0.65, "hole_barrier_eV": 0.83, "hse06_band_gap_eV": 1.48, "interface_energy_J_per_m2": 0.45, "interface_energy_with_no_reservoir_J_per_m2": 1.1, "values_are": "means over the cells", "cells_without_a_result": 0, "barrier_standard_error_eV": 0.1, "barrier_standard_error_is": "from the 0.14 eV by which such a contact's cells usually scatter", "chemical_potentials_against_the_elements_eV": {"Cd": -0.56, "Zn": -0.56, "Te": -0.56, "Zr": -0.63, "Si": -1.25}, "cells": [{"contact_face": "(001)", "contact_strains_percent": [1.1, -3.8], "area_angstrom2": 85.5, "formula": "Cd17Si20Te38Zn16Zr48", "electron_barrier_eV": 0.64, "hole_barrier_eV": 0.84, "interface_energy_J_per_m2": 0.48, "rough_electron_barriers_at_the_semiconductors_upper_and_lower_faces_from_the_field_in_its_middle_eV": [0.46, 0.82], "k_mesh": [4, 2, 1], "largest_force_eV_per_angstrom": 0.084, "relaxation_settled": true, "thickest_mixed_layer_angstrom": 0.0, "contact_atoms": 68, "contact_atoms_over_3.6_angstrom_from_the_semiconductors": 49, "structure_from_the_learned_potential": {"lattice_angstrom": [[0.0, 6.376, 0.0], [-13.403, 0.0, 0.0], [5.58, 2.765, 42.785]], "species": ["Zr", "Zr", "Zr", "Zr", "Zr", "Zr", "Zr", "Zr", "Si", "Si", "Si", "Si", "Zr", "Zr", "Zr", "Zr", "Zr", "Zr", "Zr", "Zr", "Te", "Te", "Te", "Zn", "Te", "Te", "Te", "Cd", "Te", "Cd", "Cd", "Zn", "Te", "Zn", "Te", "Zn", "Te", "Te", "Cd", "Te", "Cd", "Te", "Cd", "Zn", "Te", "Zn", "Te", "Zn", "Te", "Te", "Cd", "Te", "Cd", "Te", "Cd", "Zn", "Te", "Zn", "Te", "Zn", "Te", "Te", "Cd", "Te", "Cd", "Te", "Cd", "Zn", "Te", "Zn", "Te", "Zn", "Te", "Te", "Cd", "Te", "Cd", "Te", "Cd", "Te", "Zn", "Zn", "Te", "Zn", "Te", "Cd", "Cd", "Te", "Te", "Te", "Te", "Zr", "Zr", "Zr", "Zr", "Zr", "Zr", "Zr", "Zr", "Si", "Si", "Si", "Si", "Zr", "Zr", "Zr", "Zr", "Zr", "Zr", "Zr", "Zr", "Si", "Si", "Si", "Si", "Zr", "Zr", "Zr", "Zr", "Zr", "Zr", "Zr", "Zr", "Si", "Si", "Si", "Si", "Zr", "Zr", "Zr", "Zr", "Zr", "Zr", "Zr", "Zr", "Si", "Si", "Si", "Si"], "cartesian_positions_angstrom": [[-3.958, 5.944, -17.347], [-7.332, 0.845, -17.344], [-10.686, 5.981, -17.354], [-9.469, 2.814, -17.352], [-2.748, 2.77, -17.327], [-6.104, 4.036, -17.331], [-12.837, 4.027, -17.336], [-0.649, 0.79, -17.308], [-11.766, 1.812, -16.132], [-8.406, 5.036, -16.09], [-5.024, 1.81, -16.06], [-1.694, 4.927, -15.926], [-2.844, 0.68, -14.749], [-7.298, 2.852, -14.76], [-10.72, 3.987, -14.762], [-9.56, 0.846, -14.732], [-12.815, 6.053, -14.692], [-6.148, 6.091, -14.672], [-0.508, 2.832, -14.632], [-3.949, 3.887, -14.579], [-8.488, 5.022, -13.186], [-11.631, 1.906, -12.79], [-2.391, 2.316, -12.477], [-4.362, 5.921, -12.383], [-6.167, 1.781, -12.406], [-13.38, 5.14, -10.276], [-4.481, 4.955, -9.939], [-11.314, 3.256, -10.051], [-8.995, 4.875, -9.947], [-6.762, 3.234, -9.913], [-2.094, 3.45, -9.757], [-8.982, -0.017, -7.793], [-11.189, 1.482, -7.858], [-4.464, 0.075, -7.756], [-6.726, 1.437, -7.79], [-13.351, -0.077, -7.897], [-2.191, 1.454, -7.819], [-8.936, 4.912, -5.585], [-11.169, 3.188, -5.585], [-4.468, 4.912, -5.585], [-6.702, 3.188, -5.585], [-13.403, 4.912, -5.585], [-2.234, 3.188, -5.585], [-8.936, 0.0, -3.351], [-11.169, 1.464, -3.351], [-4.468, 0.0, -3.351], [-6.702, 1.464, -3.351], [-13.403, 0.0, -3.351], [-2.234, 1.464, -3.351], [-8.936, 4.912, -1.117], [-11.169, 3.188, -1.117], [-4.468, 4.912, -1.117], [-6.702, 3.188, -1.117], [-13.403, 4.912, -1.117], [-2.234, 3.188, -1.117], [-8.936, 0.0, 1.117], [-11.169, 1.464, 1.117], [-4.468, 0.0, 1.117], [-6.702, 1.464, 1.117], [-13.403, 0.0, 1.117], [-2.234, 1.464, 1.117], [-8.936, 4.912, 3.351], [-11.169, 3.188, 3.351], [-4.468, 4.912, 3.351], [-6.702, 3.188, 3.351], [-13.403, 4.912, 3.351], [-2.234, 3.188, 3.351], [-8.936, 0.0, 5.585], [-11.169, 1.464, 5.585], [-4.468, 0.0, 5.585], [-6.702, 1.464, 5.585], [-13.403, 0.0, 5.585], [-2.234, 1.464, 5.585], [-9.103, 4.916, 7.797], [-11.18, 2.943, 7.973], [-4.423, 4.952, 7.874], [-6.755, 3.469, 7.548], [-13.3, 4.803, 7.782], [-2.179, 3.185, 7.839], [-6.882, 1.65, 9.672], [-4.567, 0.339, 9.888], [-9.035, 0.122, 9.891], [-2.036, 1.225, 9.9], [-13.13, 6.136, 10.037], [-11.194, 1.537, 10.428], [-0.845, 2.007, 12.296], [-7.294, 2.513, 12.282], [-8.788, 5.26, 12.401], [-3.49, 3.77, 12.558], [-5.107, 0.374, 12.6], [-12.96, 4.916, 12.668], [-7.33, 0.308, 14.574], [-10.724, 5.621, 14.607], [-11.831, 2.458, 14.635], [-4.984, 2.447, 14.669], [-1.617, 3.541, 14.716], [-8.424, 3.539, 14.775], [-0.534, 0.367, 14.823], [-3.896, 5.597, 14.842], [-9.553, 1.35, 15.932], [-6.177, 4.585, 16.004], [-2.809, 1.428, 16.059], [-12.843, 4.563, 16.118], [-10.575, 3.568, 17.327], [-8.464, 5.552, 17.331], [-11.793, 0.417, 17.348], [-7.252, 2.351, 17.343], [-1.743, 5.556, 17.388], [-5.113, 0.425, 17.377], [-0.514, 2.364, 17.4], [-3.896, 3.607, 17.4], [-9.521, 1.371, 18.7], [-2.816, 1.395, 18.719], [-6.187, 4.576, 18.702], [-12.847, 4.574, 18.711], [-11.784, 2.372, 20.059], [-5.097, 2.376, 20.058], [-10.59, 5.553, 20.06], [-3.9, 5.569, 20.066], [-7.249, 0.394, 20.051], [-0.538, 0.394, 20.071], [-8.449, 3.577, 20.058], [-1.736, 3.592, 20.07], [-12.86, 4.57, 21.403], [-6.177, 4.573, 21.383], [-9.52, 1.374, 21.4], [-2.817, 1.393, 21.4], [-1.73, 5.569, 22.739], [-8.444, 5.549, 22.734], [-0.537, 2.378, 22.746], [-7.25, 2.374, 22.733], [-10.595, 3.574, 22.742], [-3.901, 3.594, 22.734], [-11.793, 0.386, 22.748], [-5.098, 0.396, 22.733], [-2.814, 1.399, 24.076], [-9.519, 1.362, 24.083], [-12.86, 4.571, 24.112], [-6.187, 4.574, 24.097]]}, "structure_relaxed_in_r2scan": {"lattice_angstrom": [[0.0, 6.376, 0.0], [-13.403, 0.0, 0.0], [5.542, 2.754, 42.746]], "species": ["Zr", "Zr", "Zr", "Zr", "Zr", "Zr", "Zr", "Zr", "Si", "Si", "Si", "Si", "Zr", "Zr", "Zr", "Zr", "Zr", "Zr", "Zr", "Zr", "Te", "Te", "Te", "Zn", "Te", "Te", "Te", "Cd", "Te", "Cd", "Cd", "Zn", "Te", "Zn", "Te", "Zn", "Te", "Te", "Cd", "Te", "Cd", "Te", "Cd", "Zn", "Te", "Zn", "Te", "Zn", "Te", "Te", "Cd", "Te", "Cd", "Te", "Cd", "Zn", "Te", "Zn", "Te", "Zn", "Te", "Te", "Cd", "Te", "Cd", "Te", "Cd", "Zn", "Te", "Zn", "Te", "Zn", "Te", "Te", "Cd", "Te", "Cd", "Te", "Cd", "Te", "Zn", "Zn", "Te", "Zn", "Te", "Cd", "Cd", "Te", "Te", "Te", "Te", "Zr", "Zr", "Zr", "Zr", "Zr", "Zr", "Zr", "Zr", "Si", "Si", "Si", "Si", "Zr", "Zr", "Zr", "Zr", "Zr", "Zr", "Zr", "Zr", "Si", "Si", "Si", "Si", "Zr", "Zr", "Zr", "Zr", "Zr", "Zr", "Zr", "Zr", "Si", "Si", "Si", "Si", "Zr", "Zr", "Zr", "Zr", "Zr", "Zr", "Zr", "Zr", "Si", "Si", "Si", "Si"], "cartesian_positions_angstrom": [[-3.932, 5.963, -17.359], [-7.302, 0.853, -17.342], [-10.646, 5.999, -17.32], [-9.437, 2.823, -17.348], [-2.713, 2.793, -17.318], [-6.074, 4.044, -17.347], [-12.812, 4.025, -17.327], [-0.61, 0.799, -17.34], [-11.734, 1.806, -16.129], [-8.379, 5.046, -16.079], [-4.989, 1.817, -16.074], [-1.645, 4.963, -15.934], [-2.839, 0.722, -14.78], [-7.2, 2.869, -14.773], [-10.706, 3.984, -14.795], [-9.46, 0.883, -14.693], [-12.792, 6.079, -14.688], [-6.106, 6.088, -14.713], [-0.573, 2.793, -14.709], [-3.898, 3.95, -14.7], [-8.497, 4.942, -13.223], [-11.66, 1.921, -12.822], [-2.531, 2.392, -12.514], [-4.429, 5.892, -12.401], [-6.747, 1.522, -12.333], [-13.376, 5.126, -10.253], [-4.467, 4.962, -9.933], [-11.303, 3.26, -10.033], [-8.992, 4.876, -9.961], [-6.735, 3.263, -9.938], [-2.094, 3.431, -9.785], [-8.97, -0.015, -7.803], [-11.184, 1.474, -7.852], [-4.472, 0.084, -7.756], [-6.725, 1.452, -7.798], [-13.35, -0.08, -7.892], [-2.189, 1.456, -7.823], [-8.936, 4.912, -5.585], [-11.169, 3.188, -5.585], [-4.468, 4.912, -5.585], [-6.702, 3.188, -5.585], [-13.403, 4.912, -5.585], [-2.234, 3.188, -5.585], [-8.936, 0.0, -3.351], [-11.169, 1.464, -3.351], [-4.468, 0.0, -3.351], [-6.702, 1.464, -3.351], [-13.403, 0.0, -3.351], [-2.234, 1.464, -3.351], [-8.936, 4.912, -1.117], [-11.169, 3.188, -1.117], [-4.468, 4.912, -1.117], [-6.702, 3.188, -1.117], [-13.403, 4.912, -1.117], [-2.234, 3.188, -1.117], [-8.936, 0.0, 1.117], [-11.169, 1.464, 1.117], [-4.468, 0.0, 1.117], [-6.702, 1.464, 1.117], [-13.403, 0.0, 1.117], [-2.234, 1.464, 1.117], [-8.936, 4.912, 3.351], [-11.169, 3.188, 3.351], [-4.468, 4.912, 3.351], [-6.702, 3.188, 3.351], [-13.403, 4.912, 3.351], [-2.234, 3.188, 3.351], [-8.936, 0.0, 5.585], [-11.169, 1.464, 5.585], [-4.468, 0.0, 5.585], [-6.702, 1.464, 5.585], [-13.403, 0.0, 5.585], [-2.234, 1.464, 5.585], [-9.101, 4.906, 7.787], [-11.19, 2.944, 7.972], [-4.413, 4.957, 7.881], [-6.741, 3.462, 7.576], [-13.317, 4.791, 7.776], [-2.19, 3.148, 7.885], [-6.902, 1.635, 9.692], [-4.57, 0.34, 9.92], [-9.064, 0.1, 9.898], [-2.038, 1.233, 9.974], [-13.146, 6.151, 10.015], [-11.212, 1.54, 10.41], [-0.644, 2.024, 12.331], [-7.225, 2.558, 12.312], [-8.786, 5.279, 12.43], [-3.445, 3.815, 12.546], [-5.119, 0.362, 12.612], [-12.93, 4.928, 12.713], [-7.311, 0.316, 14.608], [-10.661, 5.626, 14.67], [-11.875, 2.453, 14.693], [-4.937, 2.43, 14.659], [-1.652, 3.56, 14.75], [-8.426, 3.544, 14.8], [-0.561, 0.368, 14.852], [-3.922, 5.586, 14.867], [-9.538, 1.36, 15.946], [-6.179, 4.555, 16.0], [-2.815, 1.43, 16.067], [-12.849, 4.571, 16.139], [-10.582, 3.56, 17.335], [-8.46, 5.551, 17.305], [-11.786, 0.412, 17.341], [-7.242, 2.345, 17.339], [-1.757, 5.564, 17.392], [-5.129, 0.413, 17.357], [-0.526, 2.371, 17.376], [-3.892, 3.609, 17.376], [-9.516, 1.37, 18.707], [-2.829, 1.398, 18.728], [-6.188, 4.569, 18.705], [-12.854, 4.574, 18.708], [-11.797, 2.364, 20.046], [-5.109, 2.372, 20.05], [-10.584, 5.544, 20.054], [-3.898, 5.567, 20.058], [-7.247, 0.398, 20.041], [-0.535, 0.4, 20.06], [-8.458, 3.574, 20.048], [-1.75, 3.605, 20.058], [-12.866, 4.569, 21.384], [-6.182, 4.569, 21.364], [-9.516, 1.37, 21.376], [-2.827, 1.396, 21.367], [-1.75, 5.572, 22.71], [-8.46, 5.534, 22.691], [-0.538, 2.372, 22.71], [-7.239, 2.361, 22.703], [-10.588, 3.571, 22.702], [-3.893, 3.61, 22.7], [-11.805, 0.399, 22.7], [-5.118, 0.403, 22.698], [-2.827, 1.405, 24.035], [-9.52, 1.36, 24.021], [-12.863, 4.576, 24.05], [-6.186, 4.567, 24.061]]}}, {"contact_face": "(101)", "contact_strains_percent": [5.3, -3.8], "area_angstrom2": 57.0, "formula": "Cd10Si11Te25Zn10Zr24", "electron_barrier_eV": 0.66, "hole_barrier_eV": 0.82, "interface_energy_J_per_m2": 0.43, "rough_electron_barriers_at_the_semiconductors_upper_and_lower_faces_from_the_field_in_its_middle_eV": [0.73, 0.59], "depth_of_the_deepest_atom_whose_bonding_differs_from_the_bulks_angstrom": 4.3, "k_mesh": [4, 4, 1], "largest_force_eV_per_angstrom": 0.033, "relaxation_settled": true, "thickest_mixed_layer_angstrom": 0.0, "contact_atoms": 35, "contact_atoms_over_3.6_angstrom_from_the_semiconductors": 18, "structure_from_the_learned_potential": {"lattice_angstrom": [[0.0, 6.376, 0.0], [-8.936, 0.0, 0.0], [1.617, -1.149, 37.454]], "species": ["Zr", "Zr", "Si", "Si", "Zr", "Zr", "Te", "Te", "Te", "Te", "Te", "Cd", "Cd", "Zn", "Te", "Zn", "Te", "Te", "Cd", "Te", "Cd", "Zn", "Te", "Zn", "Te", "Te", "Cd", "Te", "Cd", "Zn", "Te", "Zn", "Te", "Te", "Cd", "Te", "Cd", "Zn", "Te", "Zn", "Te", "Te", "Cd", "Te", "Cd", "Zn", "Te", "Te", "Te", "Zn", "Te", "Zr", "Zr", "Zr", "Si", "Zr", "Zr", "Zr", "Si", "Si", "Zr", "Zr", "Zr", "Zr", "Si", "Si", "Zr", "Zr", "Zr", "Zr", "Si", "Si", "Zr", "Zr", "Zr", "Zr", "Si", "Si", "Zr", "Zr"], "cartesian_positions_angstrom": [[-3.74, 6.077, -14.475], [-8.257, 3.045, -14.342], [-1.864, 1.79, -14.268], [-6.401, 5.037, -14.152], [-4.604, 2.93, -13.686], [-0.009, 6.21, -13.566], [-1.942, 4.22, -13.012], [-6.827, 1.488, -12.402], [-2.95, 1.041, -11.987], [-8.898, 5.102, -10.155], [-4.541, 4.962, -10.069], [-6.776, 3.289, -9.967], [-2.217, 3.505, -9.633], [-4.508, -0.042, -7.818], [-6.699, 1.482, -7.833], [-8.889, -0.01, -7.822], [-2.232, 1.418, -7.804], [-4.468, 4.912, -5.585], [-6.702, 3.188, -5.585], [-8.936, 4.912, -5.585], [-2.234, 3.188, -5.585], [-4.468, 0.0, -3.351], [-6.702, 1.464, -3.351], [-8.936, 0.0, -3.351], [-2.234, 1.464, -3.351], [-4.468, 4.912, -1.117], [-6.702, 3.188, -1.117], [-8.936, 4.912, -1.117], [-2.234, 3.188, -1.117], [-4.468, 0.0, 1.117], [-6.702, 1.464, 1.117], [-8.936, 0.0, 1.117], [-2.234, 1.464, 1.117], [-4.468, 4.912, 3.351], [-6.702, 3.188, 3.351], [-8.936, 4.912, 3.351], [-2.234, 3.188, 3.351], [-4.468, 0.0, 5.585], [-6.702, 1.464, 5.585], [-8.936, 0.0, 5.585], [-2.234, 1.464, 5.585], [-4.492, 5.148, 7.956], [-6.49, 3.288, 7.694], [-8.92, 4.824, 7.705], [-2.439, 3.337, 7.677], [-0.022, 0.241, 9.579], [-2.257, 1.597, 9.992], [-6.855, 1.706, 10.252], [-0.196, 4.752, 11.676], [-4.384, 1.232, 11.667], [-4.764, 4.008, 12.417], [-6.656, 6.183, 12.541], [-1.974, 2.803, 12.661], [-7.426, 2.821, 13.109], [-0.234, 0.839, 13.199], [-2.768, 6.015, 13.365], [-4.635, 1.732, 14.589], [-0.116, 4.916, 14.752], [-7.325, 0.751, 15.009], [-2.757, 3.882, 15.109], [-5.51, 4.924, 15.318], [-1.096, 1.694, 15.567], [-7.326, 2.959, 16.718], [-2.91, 6.109, 16.759], [-5.568, 0.758, 17.074], [-1.087, 3.958, 17.158], [-8.237, 6.142, 17.506], [-3.808, 2.938, 17.512], [-5.592, 4.93, 18.838], [-1.138, 1.719, 18.832], [-3.829, 0.714, 19.239], [-8.282, 3.927, 19.164], [-6.495, 1.755, 19.591], [-2.026, 4.926, 19.618], [-3.835, 2.941, 20.908], [-8.276, 6.12, 20.89], [-2.085, 0.756, 21.337], [-6.488, 3.993, 21.353], [-4.757, 6.178, 21.751], [-0.288, 2.926, 21.516]]}, "structure_relaxed_in_r2scan": {"lattice_angstrom": [[0.0, 6.376, 0.0], [-8.936, 0.0, 0.0], [1.575, -1.229, 37.464]], "species": ["Zr", "Zr", "Si", "Si", "Zr", "Zr", "Te", "Te", "Te", "Te", "Te", "Cd", "Cd", "Zn", "Te", "Zn", "Te", "Te", "Cd", "Te", "Cd", "Zn", "Te", "Zn", "Te", "Te", "Cd", "Te", "Cd", "Zn", "Te", "Zn", "Te", "Te", "Cd", "Te", "Cd", "Zn", "Te", "Zn", "Te", "Te", "Cd", "Te", "Cd", "Zn", "Te", "Te", "Te", "Zn", "Te", "Zr", "Zr", "Zr", "Si", "Zr", "Zr", "Zr", "Si", "Si", "Zr", "Zr", "Zr", "Zr", "Si", "Si", "Zr", "Zr", "Zr", "Zr", "Si", "Si", "Zr", "Zr", "Zr", "Zr", "Si", "Si", "Zr", "Zr"], "cartesian_positions_angstrom": [[-3.743, 6.158, -14.522], [-8.239, 3.12, -14.415], [-1.79, 1.849, -14.285], [-6.407, 5.135, -14.188], [-4.576, 2.995, -13.706], [-0.005, 6.239, -13.6], [-1.976, 4.278, -13.058], [-6.813, 1.546, -12.474], [-2.927, 1.064, -12.025], [-8.916, 5.079, -10.154], [-4.554, 4.92, -10.079], [-6.799, 3.278, -9.956], [-2.23, 3.473, -9.65], [-4.515, -0.065, -7.845], [-6.706, 1.463, -7.826], [-8.899, -0.022, -7.831], [-2.239, 1.405, -7.796], [-4.468, 4.912, -5.585], [-6.702, 3.188, -5.585], [-8.936, 4.912, -5.585], [-2.234, 3.188, -5.585], [-4.468, 0.0, -3.351], [-6.702, 1.464, -3.351], [-8.936, 0.0, -3.351], [-2.234, 1.464, -3.351], [-4.468, 4.912, -1.117], [-6.702, 3.188, -1.117], [-8.936, 4.912, -1.117], [-2.234, 3.188, -1.117], [-4.468, 0.0, 1.117], [-6.702, 1.464, 1.117], [-8.936, 0.0, 1.117], [-2.234, 1.464, 1.117], [-4.468, 4.912, 3.351], [-6.702, 3.188, 3.351], [-8.936, 4.912, 3.351], [-2.234, 3.188, 3.351], [-4.468, 0.0, 5.585], [-6.702, 1.464, 5.585], [-8.936, 0.0, 5.585], [-2.234, 1.464, 5.585], [-4.478, 5.15, 7.941], [-6.488, 3.299, 7.694], [-8.906, 4.837, 7.712], [-2.42, 3.339, 7.702], [0.031, 0.256, 9.608], [-2.227, 1.597, 9.991], [-6.753, 1.685, 10.278], [-0.091, 4.753, 11.692], [-4.35, 1.298, 11.703], [-4.704, 4.022, 12.51], [-6.575, 6.2, 12.575], [-1.889, 2.814, 12.658], [-7.4, 2.833, 13.195], [-0.21, 0.82, 13.185], [-2.726, 6.035, 13.412], [-4.645, 1.713, 14.617], [-0.114, 4.904, 14.761], [-7.352, 0.749, 15.033], [-2.778, 3.876, 15.147], [-5.555, 4.915, 15.374], [-1.124, 1.691, 15.542], [-7.332, 2.952, 16.715], [-2.93, 6.108, 16.746], [-5.595, 0.753, 17.094], [-1.123, 3.939, 17.161], [-8.279, 6.127, 17.507], [-3.857, 2.934, 17.515], [-5.614, 4.917, 18.813], [-1.14, 1.701, 18.836], [-3.859, 0.702, 19.222], [-8.313, 3.913, 19.152], [-6.538, 1.74, 19.6], [-2.067, 4.91, 19.617], [-3.848, 2.91, 20.914], [-8.278, 6.104, 20.865], [-2.103, 0.747, 21.319], [-6.485, 3.971, 21.331], [-4.818, 6.182, 21.73], [-0.335, 2.918, 21.502]]}}], "notes_on_the_results": {"notes": ["in cells 1 and 2 the two interfaces together are rich in the semiconductor's anions, as the search could choose among a face's endings and add atoms; a real contact with fewer to draw on could have another barrier", "the search could add or remove atoms at the chemical potentials given, as if from a reservoir, and the interface energy includes what that gained; had the two crystals been their only source, with pure elements left over or the alloy's proportions shifted, the same cells would give 1.10 J/m², or less if those elements reacted in turn"]}, "run_times": ["structure search with the learned potential PET-MAD, 2 runs (80 to 139 atoms): 389 to 526 s each on 16 vCPUs (AMD EPYC).", "r²SCAN relaxation in our DFT code, 2 runs (80 to 139 atoms): 126 to 342 s each on 16 vCPUs (AMD EPYC).", "r²SCAN single point in our DFT code (139 atoms): 727 s on 16 vCPUs (AMD EPYC).", "r²SCAN single point in our DFT code (80 atoms): 87 s on 16 vCPUs (AMD EPYC)."]}